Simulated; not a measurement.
{"formula": "C16H18N2O3", "space_group": "P2_1", "property": "Bader charges", "method": {"name": "r²SCAN+rVV10, with Bader's analysis of the density", "program": "our DFT code", "known_error": "In our tests on over 100 crystals, our DFT code's and VASP's mean charges of an element differed by 0.01 e in the median, and by about 0.3 e at most, in perchlorates, where our DFT code's match a calculation with all the electrons."}, "notes": ["Sites are numbered by element in the order of the structure's list, and are given only where an element's atoms differ by 0.05 e or more.", "A Bader charge is not an oxidation state: in a salt it's usually smaller, and in an alloy it also counts how the atoms share the space.", "Our own script averages the atoms' charges, and gives any maximum of the density on a bond between two like atoms of a non-metal or metalloid to those atoms.", "The remaining notes are on the crystal's structure and ground state.", "In a crystal of molecules, the gap in r²SCAN+rVV10 was typically 35 to 45% narrower than by G₀W₀ in our tests."], "structure": {"cell": {"a": 6.704, "b": 8.709, "c": 11.521, "beta": 94.07}, "sites": [["C", "2a", 0.031, 0, 0.0409], ["C", "2a", 0.026, 0.2386, 0.7821], ["C", "2a", 0.0291, 0.7649, 0.6038], ["C", "2a", 0.0399, 0.6376, 0.1348], ["C", "2a", 0.1002, 0.7805, 0.3124], ["C", "2a", 0.1765, 0.2258, 0.3534], ["C", "2a", 0.19, 0.724, 0.6967], ["C", "2a", 0.2336, 0.8246, 0.7892], ["C", "2a", 0.2321, 0.5765, 0.1491], ["C", "2a", 0.2908, 0.5841, 0.6945], ["C", "2a", 0.2946, 0.7213, 0.3269], ["C", "2a", 0.3592, 0.6188, 0.2447], ["C", "2a", 0.3739, 0.7857, 0.8788], ["C", "2a", 0.4331, 0.1988, 0.5165], ["C", "2a", 0.4322, 0.5453, 0.7842], ["C", "2a", 0.4736, 0.6458, 0.8768], ["H", "2a", 0.0074, 0.3894, 0.9996], ["H", "2a", 0.0504, 0.6966, 0.5254], ["H", "2a", 0.0484, 0.8593, 0.3768], ["H", "2a", 0.0964, 0.5445, 0.9154], ["H", "2a", 0.1575, 0.9853, 0.1044], ["H", "2a", 0.1763, 0.2848, 0.7938], ["H", "2a", 0.1557, 0.9651, 0.571], ["H", "2a", 0.1566, 0.9338, 0.7897], ["H", "2a", 0.1889, 0.2796, 0.2685], ["H", "2a", 0.1903, 0.1018, 0.343], ["H", "2a", 0.2589, 0.5062, 0.6218], ["H", "2a", 0.2862, 0.4977, 0.086], ["H", "2a", 0.3822, 0.3926, 0.421], ["H", "2a", 0.3885, 0.884, 0.45], ["H", "2a", 0.4045, 0.8643, 0.9511], ["H", "2a", 0.4171, 0.117, 0.0528], ["H", "2a", 0.5104, 0.4363, 0.7817], ["H", "2a", 0.5093, 0.5725, 0.254], ["O", "2a", 0.0215, 0.9242, 0.5771], ["O", "2a", 0.0936, 0.1063, 0.9568], ["O", "2a", 0.3912, 0.0617, 0.5369], ["N", "2a", 0.3389, 0.282, 0.4306], ["N", "2a", 0.4185, 0.7763, 0.4212]], "relaxed_in": "r²SCAN+rVV10", "starting_structure": "a measured one from the Crystallography Open Database"}, "values": {"mean_charges_e": {"C": 0.24, "H": 0.13, "O": -1.21, "N": -1.32}, "charges_of_unlike_sites_e": {"C1": 0.45, "C2": -0.01, "C3": 0.54, "C4": 0.5, "C5": -0.03, "C6": 0.4, "C7": -0.04, "C8": -0.06, "C9": -0.03, "C10": -0.05, "C11": 0.39, "C12": -0.02, "C13": -0.04, "C14": 2.0, "C15": -0.06, "C16": -0.05, "H1": 0.05, "H2": 0.03, "H3": 0.07, "H4": 0.05, "H5": 0.04, "H6": 0.06, "H7": 0.61, "H8": 0.07, "H9": 0.05, "H10": 0.04, "H11": 0.06, "H12": 0.06, "H13": 0.47, "H14": 0.49, "H15": 0.04, "H16": 0.07, "H17": 0.05, "H18": 0.08, "O1": -1.18, "O2": -1.17, "O3": -1.3, "N1": -1.29, "N2": -1.34}, "mean_basin_volumes_Å3": {"C": 9.7, "H": 5.7, "O": 15.3, "N": 13.2}}, "ground_state": {"method": "r²SCAN+rVV10", "program": "our DFT code", "energy_above_hull_meV_per_atom": 166, "magnetic_order": "none"}, "notes_on_the_results": {"notes": ["The remaining notes are on the crystal's structure and ground state.", "Its volume ends 7% smaller than in the measured structure from which it began. The calculation leaves out thermal and zero-point expansion."]}, "run_times": {"this_property": ["Our DFT code, r²SCAN+rVV10 single point with Bader charges (78 atoms, 72 k-points): 62 s on 16 vCPUs (AMD EPYC)."]}}